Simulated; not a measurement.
{"formula": "Ti2NbPd8", "space_group": "C2/m", "property": "electric field gradients and quadrupole couplings", "method": {"name": "r²SCAN", "program": "our DFT code", "known_error": "In our tests on 74 crystals, 83 quadrupole couplings of various elements lay typically 10% from the measured ones, and within 25% four times in five, though small ones can be far off."}, "notes": ["The gradients are for atoms at rest. Vzz is the tensor's principal value of largest size. A coupling is the size of eQVzz/h, for the isotope's tabulated quadrupole moment Q (Stone, IAEA, INDC(NDS)-0833, 2021). A site's number counts its element's sites in the structure's order."], "caution": "Some of these results are doubtful; see the notes after them.", "values": {"sites": {"Ti": {"Vzz_1e21_V_per_m2": -0.27, "asymmetry": 0.26, "isotope": "49Ti", "quadrupole_coupling_size_MHz": 1.62, "highest_NQR_line_MHz": 0.344}, "Nb": {"Vzz_1e21_V_per_m2": -2.85, "asymmetry": 0.7, "Vzz_axis": "at 23° to its shortest bond (to Pd)", "isotope": "93Nb", "quadrupole_coupling_size_MHz": 22.0, "highest_NQR_line_MHz": 3.52}, "Pd1": {"Vzz_1e21_V_per_m2": 4.4, "asymmetry": 0.78, "isotope": "105Pd", "quadrupole_coupling_size_MHz": 70.2, "highest_NQR_line_MHz": 19.3}, "Pd2": {"Vzz_1e21_V_per_m2": 2.29, "asymmetry": 0.29, "isotope": "105Pd", "quadrupole_coupling_size_MHz": 36.5, "highest_NQR_line_MHz": 10.8}, "Pd3": {"Vzz_1e21_V_per_m2": -10.7, "asymmetry": 0.53, "isotope": "105Pd", "quadrupole_coupling_size_MHz": 171, "highest_NQR_line_MHz": 48.8}, "Pd4": {"Vzz_1e21_V_per_m2": -3.84, "asymmetry": 0.36, "isotope": "105Pd", "quadrupole_coupling_size_MHz": 61.3, "highest_NQR_line_MHz": 17.9}}}, "structure": {"cell": {"a": 13.976, "b": 3.961, "c": 6.392, "beta": 109.42}, "sites": [["Ti", "4i", 0.2828, 0, 0.3405], ["Nb", "2a", 0, 0, 0], ["Pd", "4i", 0.1054, 0, 0.453], ["Pd", "4i", 0.1787, 0, 0.9138], ["Pd", "4i", 0.3548, 0, 0.8033], ["Pd", "4i", 0.4601, 0, 0.2688]], "relaxed_in": "r²SCAN", "starting_structure": "a calculated one from the Alexandria database"}, "ground_state": {"method": "r²SCAN", "program": "our DFT code", "energy_above_hull_meV_per_atom": 60, "magnetic_order": "none"}, "notes_on_the_results": {"notes": ["By Löwdin's projections, Nb's d orbitals hold 4.12 electrons, and dxy + dx²−y² − (dxz + dyz)/2 − dz² is −0.11, with z along the axis of Vzz. These counts move charge from anions to cations, so they compare only between sites with like neighbours, and to about 0.03 electron. A positive imbalance makes Vzz more positive, but uneven p orbitals, which aren't counted, often outweigh it.", "The gradient at Pd1, Pd2, Pd3 and Pd4 is what is left of large parts that cancel. In our repeats of gradients over 0.3 × 10²¹ V/m² that passed our other checks, our DFT code's and VASP's sizes differed by over a quarter at 3 of 36 sites of Pd and 12 of 55 of Pt.", "At Ti, Pd1, Pd2, Pd3 and Pd4, a coarser mesh of k-points may change the gradient by up to a quarter, or by 0.04 × 10²¹ V/m² where it is small."]}, "run_times": {"this_property": ["Our DFT code, r²SCAN single point with electric field gradients, 2 runs (11 atoms): 29 s (1,250 k-points) and 37 s (600 k-points) on 16 vCPUs (Intel Xeon).", "Our DFT code, r²SCAN single point (11 atoms, 600 k-points): 16 s on 16 vCPUs (AMD EPYC).", "Together these used 22 vCPU-minutes."]}}